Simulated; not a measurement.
{"formula": "SrZn2In2", "space_group": "I4/mmm", "property": "Bader charges", "method": {"name": "r²SCAN, with Bader's analysis of the density", "program": "our DFT code", "known_error": "In our tests on over 100 crystals, our DFT code's and VASP's mean charges of an element differed by 0.01 e in the median, and by about 0.3 e at most, in perchlorates, where our DFT code's match a calculation with all the electrons."}, "notes": ["A Bader charge is not an oxidation state: in a salt it's usually smaller, and in an alloy it also counts how the atoms share the space.", "Our own script averages the atoms' charges, and gives any maximum of the density on a bond between two like atoms of a non-metal or metalloid to those atoms.", "Electrons between the atoms, as in an electride, count as an atom's unless the density has a maximum there."], "caution": "The crystal's structure or ground state is in some doubt; see the notes after the results.", "values": {"mean_charges_e": {"Sr": 1.38, "Zn": -0.21, "In": -0.48}, "mean_basin_volumes_Å3": {"Sr": 21.0, "Zn": 20.9, "In": 29.1}}, "structure": {"cell": {"a": 4.583, "c": 11.529}, "sites": [["Sr", "2a", 0, 0, 0], ["Zn", "4d", 0, 0.5, 0.25], ["In", "4e", 0, 0, 0.3763]], "relaxed_in": "r²SCAN", "starting_structure": "a calculated one from the Alexandria database"}, "ground_state": {"method": "r²SCAN", "program": "our DFT code", "energy_above_hull_meV_per_atom": 77, "magnetic_order": "none"}, "notes_on_the_results": {"notes": ["The remaining notes are on the crystal's structure and ground state.", "Another structure of this formula, one built by analogy with a form of SrHg₂In₂, in space group I4/mmm too but with its atoms arranged differently, lies 53 meV per atom below the crystal."]}, "run_times": {"this_property": ["Our DFT code, r²SCAN single point with Bader charges (5 atoms, 864 k-points): 14 s on 4 vCPUs (Intel Xeon)."]}}